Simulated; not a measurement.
{"formula": "LaNiZn2", "space_group": "R3m", "property": "optical response and colour of a metal", "method": {"name": "r²SCAN", "program": "dft", "known_error": "In our tests on 21 metals, its reflectance near 633 nm missed the measured one by 4 percentage points in the median, but by 19 to 28 in copper, TiN and AuAl₂, and in an earlier test by 38 in VN."}, "notes": ["The spectrum is that of independent particles, without local fields or spin–orbit coupling. The free electrons' damping isn't calculated, but taken as 0.1 eV. The transitions between bands are smeared by 0.1 eV, and their lifetimes, which would smooth peaks and dips, are left out.", "A reflectance is a flat surface's at normal incidence, and the colour is that of its mirror reflection in daylight. They and ε are means over polarisations. The film is free-standing and has that mean ε, and the sunlight is AM1.5G. The sphere is far smaller than the wavelength, and a value for a range is a mean over photon energy. The dip is the lowest clear local minimum from 390 to 750 nm, and its place is only rough.", "r²SCAN misplaces the f levels of La, so the transitions from or to them are unreliable.", "The lowest plasmon is taken as the first energy at which ε₁ rises through zero with an ε₂ under 2, or under 5 if that zero is sharp. The strongest peak of energy loss can lie far higher. Over 8 eV ε₁ often grazes zero, so the plasmon can be many eV wide, and another zero could have counted. Its energy hasn't been tested against measurement."], "values": {"unscreened_plasma_energy_of_free_electrons_eV": 4.28, "least_unscreened_plasma_energy_over_polarisations_eV": 2.77, "polarisation_of_plasmon_and_onset": "across c", "lowest_plasmon_eV": 11.9, "interband_onset_eV": null, "reflectance_percent": {"450 nm": 54, "550 nm": 51, "633 nm": 65, "650 nm": 66}, "permittivity_at_633_nm": {"ε1": -9.3, "ε2": 13}, "dip_in_reflectance": {"wavelength_nm": 550, "reflectance_percent": 51}, "interband_ε2": {"0.5 eV": 62, "0.75 eV": 62, "1 eV": 39, "1.25 eV": 32, "1.5 eV": 23, "2 eV": 12, "3 eV": 11, "5 eV": 6.1}, "plasmonic_quality_−ε1/ε2_at_633_nm": 0.7, "colour_CIELAB": {"L*": 79, "a*": 6, "b*": 0, "C*": 6}, "sunlight_absorbed_by_an_opaque_piece_percent": 37, "daylight_through_a_10_nm_film_percent": 33, "width_of_hyperbolic_range_eV": 0.0, "absorption_of_a_small_sphere_in_water_um2_per_um3": {"400 to 700 nm": 21, "700 to 1350 nm": 4.6}, "mean_interband_ε2_from_800_to_2500_nm": 44}, "structure": {"cell": {"a": 4.279, "c": 14.818}, "sites": [["La", "3a", 0, 0, 0], ["Ni", "3a", 0, 0, 0.1852], ["Zn", "3a", 0, 0, 0.5185], ["Zn", "3a", 0, 0, 0.7998]], "relaxed_in": "r²SCAN", "starting_structure": "a calculated one from the Alexandria database"}, "ground_state": {"method": "r²SCAN", "program": "dft", "energy_above_hull_meV_per_atom": 72, "magnetic_order": "none"}, "notes_on_the_results": {"notes": ["The free electrons' plasma energy is 4.28 eV (4.9 across c and 2.8 along c). The plasmon is given for light polarised across c, where the crystal conducts best. That polarisation's ε₁ first rises through zero at 4.08 eV, but with an ε₂ of 4.9 that is too damped to count as a plasmon. With such a loss a zero counts only if its width is under a fifth of its energy, and this one's width is 3.17 eV. The lowest zero that is sharp, or has little loss, is the plasmon at 11.90 eV.", "Up to 8 eV, the mean ε₂ of the transitions between bands has local peaks of 71 at 0.6 eV and 7.4 at 4.8 eV. For light polarised across c, the ε₂ of the transitions between bands is already over 1 at 0.3 eV, the lowest energy that is looked at, so no onset is given. A clear window, in which it stays under 1 just above the plasmon, is looked for only where the plasmon lies under 5 eV.", "At 633 nm, depending on the polarisation, it reflects 68% across c and 59% along c, a contrast of 9 points.", "Between 0.5 and 5 eV, a small sphere of it in water absorbs with its most prominent peak at 3.73 eV, where its cross-section for each volume is 71 μm² per μm³ and ε is −2.4 + 4.5i for the polarisation that absorbs most. The sphere's plasmon needs ε₁ near −3.5 and a small ε₂.", "From 4.14 eV to 4.72 eV, ε₁ is negative for one polarisation and positive for another, and that is the widest of several such stretches. But to count as hyperbolic it has to be larger in size than ε₂ in both, and no such range is 0.05 eV wide. Within that stretch it comes nearest at 4.60 eV, where ε is 0.35 + 6.3i across c and −1.0 + 8.0i along c.", "The remaining notes are on the crystal's structure and ground state.", "The crystal lies 72 meV per atom above another structure of this formula, one built by analogy with a form of LaMg₂Ni, in space group Cmcm."]}, "run_times": {"this_property": ["r²SCAN single point with independent-particle optics (4 atoms, 700 k-points, 175-point k-mesh for the optics, 68 bands, k·p interpolation between the k-points): 47 s on 4 vCPUs (Intel Xeon)."]}}